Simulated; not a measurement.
{"formula": "W2C", "space_group": "Pbcn", "property": "core-level binding energy in X-ray photoemission", "of": {"line": "C 1s"}, "method": {"name": "HSE06 without the valence electrons' spin–orbit coupling, with a core electron lifted to the Fermi level on one atom in a supercell of 48 atoms, and the valence electrons relaxed (ΔSCF)", "program": "dft", "known_error": "In our tests without moments, this calculation in HSE06 missed 25 measured lines of B to Ti by 0.45 eV on average, mostly on the low side."}, "notes": ["The energies are the calculation's own, with no measured line to set their scale. In the supercell, the DFT code's search for a lower state of the electrons was off. Satellites, vibrations and surfaces are left out."], "structure": {"cell": {"a": 4.716, "b": 6.079, "c": 5.207}, "sites": [["W", "8d", 0.244, 0.1232, 0.0811], ["C", "4c", 0, 0.3788, 0.25]], "relaxed_in": "r²SCAN", "starting_structure": "a calculated one from the Materials Project"}, "values": {"binding_energy_from_the_fermi_level_eV": 283.48, "counted_from": "the Fermi level"}, "ground_state": {"method": "r²SCAN", "program": "dft", "energy_above_hull_meV_per_atom": 110, "magnetic_order": "none"}, "notes_on_the_results": {"notes": ["The same calculation in plain r²SCAN gives 283.67 eV. Part of that difference is the core's own, and alike in all of the element's crystals."]}, "run_times": {"this_property": ["HSE06 single point (12 atoms, 180 k-points): 1.9 min on 16 vCPUs (AMD EPYC).", "HSE06 ΔSCF core-level binding energy from a ground state and a spin-polarised core-hole run (48 atoms, 45 k-points): 51 min on 32 vCPUs (AMD EPYC).", "r²SCAN single point (12 atoms, 180 k-points): 13 s on 4 vCPUs (AMD EPYC).", "r²SCAN ΔSCF core-level binding energy from a ground state and a spin-polarised core-hole run (48 atoms, 45 k-points): 2.5 min on 16 vCPUs (AMD EPYC).", "Together these used 28 vCPU-hours."]}}